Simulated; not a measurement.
{"subject": "InSb with Mg on 3.12% of the In sites (4.5×10²⁰ cm⁻³)", "series": ["Dopants on 3.12% of the In sites of InSb (4.5×10²⁰ cm⁻³)", "Mg on In in InSb"], "host": {"name": "InSb", "space_group": "F-43m", "conventional_vectors_ang": {"a": [6.521, 0.0, 0.0], "b": [0.0, 6.521, 0.0], "c": [0.0, 0.0, 6.521]}, "about": "Its lattice was relaxed beforehand in our DFT code, with r²SCAN+rVV10.", "conduction_edge_at": "Γ", "valence_edge_at": "Γ"}, "cell": {"about": "One neutral dopant in a periodic cell with the undoped lattice, so the dopants form an ordered array, all of them substitutional, with no pairs, clusters or compensating defects. It doesn't show whether so much can be dissolved, or how much of it would be active in a real sample. In particular, one neutral dopant can't form a negative DX centre by taking another's electron.", "formula": "In31Sb32Mg", "nearest_dopants_apart_ang": 13.0, "vectors_ang": [[13.041, 0.0, 0.0], [0.0, 13.041, 0.0], [0.0, 0.0, 13.041]]}, "structure": {"method": "r²SCAN in VASP 6.6.1 (our patched build), on a k-mesh of 3×3×3, through Γ, with our own optimiser. PBEsol first relaxed 6 starts with no symmetry in a cell of 64 atoms: the dopant on its site, with its neighbours moved out or in, with a bond broken in either of two ways, and shaken. r²SCAN then relaxed the lowest few there, each with the symmetry that it nearly had, and the best once more with no symmetry and a bond stretched. A form with less symmetry is taken only if it's lower by about 0.03 eV. In r²SCAN, a dopant whose valence differs from the replaced atom's began with a moment, and unless one is given lost it, or was lower without it. A hybrid's own relaxation, which wasn't run, might trap a carrier that this leaves free.", "site": "In site, beside 4 Sb", "point_group": "-43m", "keeps_the_site's_symmetry": true, "dopant's_move_ang": 0.0, "bonds_ang": ["Sb 2.781", "Sb 2.781", "Sb 2.781", "Sb 2.781"], "the_replaced_atom's_bonds_ang": ["Sb 2.824", "Sb 2.824", "Sb 2.824", "Sb 2.824"], "atoms_near_the_dopant_ang": ["Mg 0.000 0.000 0.000", "Sb -1.605 1.605 -1.606", "Sb -1.605 -1.606 1.605", "Sb 1.605 1.605 1.605", "Sb 1.605 -1.606 -1.606"]}, "lattice_strain": {"method": "r²SCAN in VASP 6.6.1 (our patched build): the doped cell's stress, less the undoped cell's and corrected for the plane waves' cutoff and the forces left on its atoms, over the host's stiffness. This is the strain that would free the cell, to first order, averaged over the dopant's orientations. It includes the free carriers' own effect. The bands below are at the undoped lattice, and the gap's further change is the undoped host's under this strain, in r²SCAN.", "known_error": "Against measured lattices, for 17 dopants in Si, Ge, diamond, GaAs, GaSb and two oxides, the median error in the strain over the dopants' density was 0.25 Å³, or 9%, with every sign right, which passed our check. In those oxides, Nb's in SrTiO₃ was 1% too large, and Sn's in In₂O₃ 37% too small. It has no layered host.", "mean_linear_strain_percent": -0.071, "linear_strain_over_the_dopants'_density_ang3": -1.56, "gap's_further_change_eV": 0.013}, "bands": {"method": "Each method is a self-consistent run in VASP 6.6.1 (our patched build) on the structure above, with a Gaussian smearing of 0.08 eV and no spin–orbit coupling. Our own script unfolds its orbitals by projecting them on the host's Bloch states. A doped cell's band edge is where most of the weight of the host's edge state has gone, so the dopant's own states may lie in the gap beyond it. Where the dopant splits degenerate states, an edge or valley is the mean of those that fold onto one k-point of the cell. Changes are from the same cell with no dopant, and an edge's own shift is against the mean potential at the cores of the host's atoms beyond the dopant's neighbours. A share on an atom is that of the weight within all the atoms' spheres. Carriers count as free where over half of their orbital (or 35%, if that gives a whole number of them) lies on the host's few states nearest the edge, or nearly all on its nearest dozen, and the edge itself holds some. Two filled orbitals that share one such state evenly count as one. The plane waves reach 330 eV, with the PAW files In_d_GW, Mg_GW and Sb_GW. The undoped host's Fermi surface for that many carriers comes from fine k-meshes of its primitive cell, in the same method, at 0 K, and gives the rigid bands' values. The unfolded band's shift and slope at 4 pairs of k-points then give the values with the dopant, and those with the same carriers in a uniform background in its place. Those points lie away from the array's Bragg planes, on HSE06's surface for the nearest of 0.5, 1, 2 or 3 carriers in the cell. An ordered array also slows an orbital just by mixing in the host's states that it folds nearby, as a random alloy wouldn't. So the slope is divided by that which the same mixture of up to 14 of the nearest would have in the rigid bands. The Fermi level and the edges keep the array's repulsion between those states, except among nearly level ones, whose mean is taken. The optical mass is ne²/ε₀ωp², with ωp unscreened, so a measured plasma edge lies lower by about √ε∞. It has no enhancement by phonons. None of these functionals has the carriers' dynamical screening, which narrows a real doped crystal's gap, and only the hybrid has part of their exchange. The absorption edge is the lowest vertical transition that the carriers don't block, whether or not it's allowed, with no excitons or band tails. The band that holds no carriers is taken to shift as its edge does. The array folds host states near the valence edge onto each other, and the dopant's self-consistent potential mixes them. The scattering potential is the root-mean-square matrix element between those that first become nearly level, about 0.25 eV from the edge and 0.48 Å⁻¹ apart, times the cell's volume. Where a second band is nearly level at the same wavevector, the mean includes the element with it too, which may be zero by symmetry. In the Born approximation the rate of scattering between them goes as its square. It isn't a mobility, and says nothing of scattering between other states. It's left out where the dopant mixes them strongly with further levels.", "known_error": "The masses missed our check against measured plasma energies: for 10 pairs of host and dopant, HSE06's median error was 32%, and the meta-GGAs' 19 to 34%. In HSE06, Mo in In₂O₃ got no mass, and counts as a miss. P in Ge was within 1%, Sn in In₂O₃ about 10% too light, C in GaAs 45% too heavy, and Nb in SrTiO₃ 65% too light. Two labs' masses for Al in ZnO themselves differ by a factor of 1.8. The rise of the absorption edge, or of the Fermi level over the valence edge, missed our check: for 10 donors in oxides and GaN, HSE06's was always above the measured one, by a median of 0.24 eV, or 82%, and the meta-GGAs' by 0.23 to 0.29 eV. It had the right order in 39 of the 41 pairs of one lab's samples that differ by over 0.05 eV. The gap's narrowing by carriers missed our check: for Si in β-Ga₂O₃ and Zn in GaAs, HSE06 gave only about 12% of that inferred from measurements, and the meta-GGAs about 5%. In our tests on F in ZnO and Al in Si, a cutoff of 620 eV with finer grids moved the meta-GGAs' change of gap, Fermi level and mass by at most 1%. For Al in 54 atoms of Si, a finer k-mesh moved HSE06's by 3%, 1% and under 1%. The array's shape matters. For 147 dopants in two shapes of cell, scaled to one concentration, r²SCAN's change of gap differed by a median of 0.012 eV (28% of it), and for one in ten by over 0.04 eV, or more than its own size. Between two shapes of cell, for 120 donors and acceptors in r²SCAN, the dopant's effect on the Fermi level differed by a median of 0.006 eV (2% of its depth), and for one in ten by over 0.04 eV (9%). Its effect on the mass differed by under 4% of the mass for nine in ten. ", "HSE06, a screened hybrid": {"k_mesh": "2×2×2, shifted off Γ", "spin": "It was run without spin.", "outcome": "Each dopant gives 1 free hole to the host's valence band, or 4.5×10²⁰ cm⁻³.", "undoped_gap_eV": 0.317, "gap_change_eV": 0.047, "conduction_edge": {"shift_eV": 0.09, "weight_kept_percent": 96, "on_the_dopant_percent": 0.3}, "valence_edge": {"shift_eV": 0.044, "weight_kept_percent": 99, "on_the_dopant_percent": 0.2}, "free_holes": {"with_the_dopant": {"fermi_level_below_the_valence_edge_eV": 0.199, "fermi_level_below_the_conduction_edge_eV": 0.563, "absorption_edge's_rise_eV": 0.427, "optical_mass_in_electron_masses": 0.369, "unscreened_plasma_energy_eV": 1.3}, "undoped_in_a_uniform_background": {"gap_change_eV": -0.012, "fermi_level_below_the_valence_edge_eV": 0.205, "absorption_edge's_rise_eV": 0.375, "optical_mass_in_electron_masses": 0.362, "unscreened_plasma_energy_eV": 1.31}, "undoped_with_rigid_bands": {"fermi_level_below_the_valence_edge_eV": 0.203, "absorption_edge's_rise_eV": 0.385, "optical_mass_in_electron_masses": 0.362, "unscreened_plasma_energy_eV": 1.31, "states_at_the_fermi_level_per_eV_cm3": 3.5e+21}}, "band_at_the_fermi_surface": {"slope_over_the_undoped_band's": 0.98, "at_each_pair_of_k_points": [0.99, 0.98, 0.98, 0.98], "with_only_the_seven_nearest_put_down_to_the_array": 0.98, "with_the_array's_own_slowing": 0.98, "weight_kept_percent": 99, "on_the_dopant_percent": 0.2, "on_the_replaced_atom_when_undoped_percent": 0.6}, "scattering_potential_for_holes_eV_ang3": 21.0}, "r²SCAN, a meta-GGA": {"k_mesh": "6×6×6, shifted off Γ", "spin": "It was run without spin.", "outcome": "Each dopant gives 1 free hole to the host's valence band, or 4.5×10²⁰ cm⁻³.", "gap_change_eV": 0.064, "conduction_edge": {"shift_eV": 0.092, "weight_kept_percent": 96, "on_the_dopant_percent": 0.3}, "valence_edge": {"shift_eV": 0.028, "weight_kept_percent": 99, "on_the_dopant_percent": 0.2}, "free_holes": {"with_the_dopant": {"fermi_level_below_the_valence_edge_eV": 0.193, "fermi_level_below_the_conduction_edge_eV": 0.362, "absorption_edge's_rise_eV": 0.442, "optical_mass_in_electron_masses": 0.378, "unscreened_plasma_energy_eV": 1.28}, "undoped_in_a_uniform_background": {"gap_change_eV": 0.004, "fermi_level_below_the_valence_edge_eV": 0.199, "absorption_edge's_rise_eV": 0.388, "optical_mass_in_electron_masses": 0.369, "unscreened_plasma_energy_eV": 1.3}, "undoped_with_rigid_bands": {"fermi_level_below_the_valence_edge_eV": 0.2, "absorption_edge's_rise_eV": 0.385, "optical_mass_in_electron_masses": 0.367, "unscreened_plasma_energy_eV": 1.3, "states_at_the_fermi_level_per_eV_cm3": 3.6e+21}, "rigid_bands'_change_with_spin_orbit_coupling": {"fermi_level's_depth_eV": 0.161, "optical_mass_percent": 26}}, "band_at_the_fermi_surface": {"slope_over_the_undoped_band's": 0.97, "at_each_pair_of_k_points": [0.97, 0.97, 0.97, 0.97], "with_only_the_seven_nearest_put_down_to_the_array": 0.97, "with_the_array's_own_slowing": 0.97, "weight_kept_percent": 99, "on_the_dopant_percent": 0.2, "on_the_replaced_atom_when_undoped_percent": 0.7}, "scattering_potential_for_holes_eV_ang3": 21.0}, "TASK, a meta-GGA made for band gaps": {"k_mesh": "6×6×6, shifted off Γ", "spin": "It was run without spin.", "outcome": "Each dopant gives 1 free hole to the host's valence band, or 4.5×10²⁰ cm⁻³.", "gap_change_eV": 0.082, "conduction_edge": {"shift_eV": 0.11, "weight_kept_percent": 95, "on_the_dopant_percent": 0.3}, "valence_edge": {"shift_eV": 0.028, "weight_kept_percent": 99, "on_the_dopant_percent": 0.2}, "free_holes": {"with_the_dopant": {"fermi_level_below_the_valence_edge_eV": 0.203, "fermi_level_below_the_conduction_edge_eV": 0.688, "absorption_edge's_rise_eV": 0.468, "optical_mass_in_electron_masses": 0.366, "unscreened_plasma_energy_eV": 1.3}, "undoped_in_a_uniform_background": {"gap_change_eV": 0.003, "fermi_level_below_the_valence_edge_eV": 0.21, "absorption_edge's_rise_eV": 0.396, "optical_mass_in_electron_masses": 0.357, "unscreened_plasma_energy_eV": 1.32}, "undoped_with_rigid_bands": {"fermi_level_below_the_valence_edge_eV": 0.21, "absorption_edge's_rise_eV": 0.393, "optical_mass_in_electron_masses": 0.355, "unscreened_plasma_energy_eV": 1.32, "states_at_the_fermi_level_per_eV_cm3": 3.4e+21}}, "band_at_the_fermi_surface": {"slope_over_the_undoped_band's": 0.97, "at_each_pair_of_k_points": [0.97, 0.97, 0.97, 0.97], "with_only_the_seven_nearest_put_down_to_the_array": 0.97, "with_the_array's_own_slowing": 0.97, "weight_kept_percent": 99, "on_the_dopant_percent": 0.2, "on_the_replaced_atom_when_undoped_percent": 0.6}, "scattering_potential_for_holes_eV_ang3": 19.0}, "LAK, a meta-GGA made for gaps and bonding": {"k_mesh": "6×6×6, shifted off Γ", "spin": "It was run without spin.", "outcome": "Each dopant gives 1 free hole to the host's valence band, or 4.5×10²⁰ cm⁻³.", "gap_change_eV": 0.054, "conduction_edge": {"shift_eV": 0.085, "weight_kept_percent": 96, "on_the_dopant_percent": 0.3}, "valence_edge": {"shift_eV": 0.031, "weight_kept_percent": 99, "on_the_dopant_percent": 0.2}, "free_holes": {"with_the_dopant": {"fermi_level_below_the_valence_edge_eV": 0.192, "absorption_edge's_rise_eV": 0.421, "optical_mass_in_electron_masses": 0.382, "unscreened_plasma_energy_eV": 1.28}, "undoped_in_a_uniform_background": {"gap_change_eV": -0.002, "fermi_level_below_the_valence_edge_eV": 0.198, "absorption_edge's_rise_eV": 0.371, "optical_mass_in_electron_masses": 0.373, "unscreened_plasma_energy_eV": 1.29}, "undoped_with_rigid_bands": {"fermi_level_below_the_valence_edge_eV": 0.198, "absorption_edge's_rise_eV": 0.373, "optical_mass_in_electron_masses": 0.372, "unscreened_plasma_energy_eV": 1.29, "states_at_the_fermi_level_per_eV_cm3": 3.6e+21}}, "band_at_the_fermi_surface": {"slope_over_the_undoped_band's": 0.97, "at_each_pair_of_k_points": [0.98, 0.97, 0.97, 0.97], "with_only_the_seven_nearest_put_down_to_the_array": 0.97, "with_the_array's_own_slowing": 0.97, "weight_kept_percent": 99, "on_the_dopant_percent": 0.3, "on_the_replaced_atom_when_undoped_percent": 0.7}, "scattering_potential_for_holes_eV_ang3": 20.0}}, "run_times": ["PBEsol relaxation of a doped cell in VASP, 6 runs (64 atoms): 314 to 726 s each on 8 vCPUs (AMD EPYC).", "r²SCAN relaxation of a doped cell in VASP, 2 runs (64 atoms): 655 to 2,809 s each on 32 vCPUs (AMD EPYC, Intel Xeon).", "r²SCAN bands of the doped cell in VASP (64 atoms): 1,499 s on 32 vCPUs (AMD EPYC).", "r²SCAN stress of the doped cell in VASP (64 atoms): 1,209 s on 32 vCPUs (Intel Xeon).", "r²SCAN stress of the undoped cell in VASP (64 atoms): 1,483 s on 32 vCPUs (AMD EPYC).", "r²SCAN bands of the undoped cell in VASP (64 atoms): 2,203 s on 32 vCPUs (AMD EPYC).", "r²SCAN bands of the undoped cell with carriers in a uniform background in VASP (64 atoms): 1,613 s on 32 vCPUs (AMD EPYC).", "TASK bands of the doped cell in VASP (64 atoms): 1,327 s on 32 vCPUs (Intel Xeon).", "TASK bands of the undoped cell in VASP (64 atoms): 927 s on 32 vCPUs (AMD EPYC).", "TASK bands of the undoped cell with carriers in a uniform background in VASP (64 atoms): 1,600 s on 32 vCPUs (AMD EPYC).", "LAK bands of the doped cell in VASP (64 atoms): 1,275 s on 32 vCPUs (AMD EPYC).", "LAK bands of the undoped cell in VASP (64 atoms): 1,422 s on 32 vCPUs (AMD EPYC).", "LAK bands of the undoped cell with carriers in a uniform background in VASP (64 atoms): 1,605 s on 32 vCPUs (Intel Xeon).", "HSE06 bands of the doped cell in VASP (64 atoms): 7,817 s on 32 vCPUs (AMD EPYC).", "HSE06 bands of the undoped cell in VASP (64 atoms): 7,993 s on 32 vCPUs (AMD EPYC).", "HSE06 bands of the undoped cell with carriers in a uniform background in VASP (64 atoms): 7,821 s on 32 vCPUs (AMD EPYC)."]}